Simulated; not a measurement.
{"material": "amorphous Zr₅₄Al₄₆ oxynitride with 31% N", "family": "amorphous high-κ oxides", "design": {"base": "Zr", "second": "Al", "second_percent": 46, "third": null, "third_percent": 0, "fourth": null, "fourth_percent": 0, "nitrogen": 31}, "nominal_atomic_percent": {"Al": 18.16, "N": 18.76, "O": 41.75, "Zr": 21.32}, "method": "One cell of this glass, which learned potentials quenched from the melt and DFT then relaxed. One cell's values scatter about the glass's. Springs kept the hot anions from pairing. So fast a quench leaves more disorder than a real glass has, and the composition may really crystallise or unmix. VASP then calculated the cells in r²SCAN+rVV10 at one k-point, without spin. A cell counts as relaxed if no force is over 0.15 eV/Å. A learned potential proposes how the ions follow a strain or a field, and directions in which it slides are pinned. That can leave one cell's modulus a fifth too high. The moduli are Voigt's averages, an upper bound. Neighbours are counted within 1.32 times the cation's usual distance to its three nearest anions, and their means are over the cations. The mean bond length averages each kind of bond's median. The formation energy is from the elements' crystals and molecules, whose runs had their own cutoff and k-meshes, with no correction. The electrons' responses are plain r²SCAN's. The spectrum is of independent electrons on a finer mesh, with the empty bands raised by HSE06's shift. Tauc's line is fitted where α is 30,000 to 200,000 per cm, and no gap is given where it ends well below the cells' lowest transitions. The index is at 633 nm, from ε∞ in a finite field, with that spectrum's dispersion.", "check_against_measurements": {"summary": "Against measurements on dense films and bulk glasses of oxides and oxynitrides, this method's mean error, and its root-mean-square error in a change, were: density 1% low and 5% (45 cases); Young's modulus 18% low and 21% (29 cases); index 1% high and 3% (34 cases); dielectric constant κ 3% low and 37% (76 cases); Tauc gap 13% low and 23% (31 cases, and 1 with no value). Over amorphous materials of all sorts, they were 1% high and 2% for 50 bond lengths, and 1% high and 13% for 53 coordination numbers. No formation energy or thermal conductivity was compared.", "properties": {"density": {"bar": "met", "least_change_taken_as_resolved": "12%"}, "Young's modulus": {"bar": "missed, with an error in a change of 21% (23% among films), against a bar of 11% and 64% for predicting no change", "least_change_taken_as_resolved": "26%"}, "refractive index": {"bar": "missed, with an error in a change of 4.1% among films, against a bar of 3.5% and 19% for predicting no change", "least_change_taken_as_resolved": "7%"}, "dielectric constant κ": {"bar": "missed, with an error in a change of 37% (45% among films), against a bar of 15% and 90% for predicting no change", "least_change_taken_as_resolved": "57%"}, "Tauc gap": {"bar": "missed, with an error in a change of 23%, against a bar of 9% and 39% for predicting no change", "least_change_taken_as_resolved": "26%"}, "mean bond length": {"bar": "missed, with an error in a change of 2.7% among films, against a bar of 2% and 22% for predicting no change", "least_change_taken_as_resolved": "4%"}, "mean coordination number": {"bar": "missed, with an error in a change of 13% (15% among films), against a bar of 10% and 69% for predicting no change", "least_change_taken_as_resolved": "17%"}}}, "known_limit": "In the comparison with measurements, five of nine films with much La or Zr had a calculated κ of 1.6 to 1.8 times the measured one, though two of LaLuO₃ had a third too little. So a rise in κ that comes from adding either may not be real.", "atoms_in_the_cell": {"Al": 19, "N": 19, "O": 42, "Zr": 21}, "density_g_per_cm3": 4.636, "youngs_modulus_gpa": 157.117, "mean_coordination": 5.35, "mean_bond_length_angstrom": 2.036, "formation_energy_ev_per_atom": -2.778, "static_dielectric_constant": 22.264, "refractive_index": 2.22, "tauc_gap_ev": 3.736, "bulk_modulus_gpa": 139.949, "shear_modulus_gpa": 59.836, "electronic_dielectric_constant": 4.695, "hse06_gap_between_levels_at_gamma_ev": 3.511, "failures": [], "structure_from_the_learned_potential": {"cubic_cell_side_angstrom": 10.644, "positions_angstrom": {"Al": [[9.423, 6.992, 8.795], [3.769, 6.373, 2.187], [8.42, 8.292, 4.225], [1.41, 6.24, 8.395], [9.184, 5.22, 4.566], [8.805, 9.404, 6.611], [7.654, 0.487, 2.242], [5.467, 3.209, 5.597], [3.695, 8.109, 9.857], [9.554, 4.321, 9.896], [10.287, 10.1, 3.628], [10.519, 4.412, 7.224], [3.611, 8.922, 4.296], [1.353, 1.769, 3.558], [10.33, 1.107, 6.397], [3.926, 0.665, 6.282], [4.4, 1.234, 3.258], [1.731, 6.07, 5.192], [7.1, 3.035, 10.564]], "N": [[1.739, 5.195, 6.811], [1.81, 7.913, 5.138], [7.275, 8.635, 5.827], [9.003, 4.875, 6.337], [5.763, 6.088, 6.937], [0.439, 2.615, 7.253], [7.979, 2.14, 1.229], [6.087, 4.384, 4.423], [3.083, 1.271, 7.755], [7.237, 7.632, 1.095], [5.745, 2.043, 9.787], [5.929, 7.873, 9.275], [9.601, 8.046, 10.4], [1.901, 3.322, 4.335], [10.488, 5.444, 8.803], [3.198, 8.335, 2.496], [4.279, 9.676, 0.235], [8.199, 3.306, 9.08], [8.494, 0.6, 6.519]], "O": [[1.882, 8.78, 10.316], [8.914, 8.601, 8.135], [3.005, 6.609, 8.995], [7.463, 9.58, 3.4], [6.614, 2.738, 6.87], [0.74, 7.849, 8.045], [4.462, 6.984, 0.591], [4.983, 2.391, 2.111], [0.26, 0.876, 4.663], [7.876, 6.106, 8.906], [6.513, 10.336, 8.707], [2.636, 5.927, 3.607], [2.912, 10.246, 5.36], [8.83, 4.075, 3.319], [8.056, 6.571, 4.133], [4.934, 10.146, 3.532], [3.156, 4.69, 1.512], [9.744, 9.196, 5.111], [4.603, 7.942, 5.406], [4.553, 1.775, 4.998], [3.189, 1.492, 0.0], [6.234, 4.277, 0.975], [8.731, 5.151, 0.568], [2.735, 0.963, 2.796], [9.011, 0.257, 9.728], [0.574, 2.549, 2.158], [0.874, 0.482, 10.488], [0.412, 10.369, 7.404], [9.426, 0.295, 2.352], [4.15, 3.799, 6.593], [2.865, 3.744, 9.302], [0.111, 3.072, 10.274], [6.784, 10.224, 0.992], [1.041, 9.72, 2.634], [0.609, 6.221, 1.716], [5.313, 6.838, 2.982], [5.37, 4.678, 9.386], [3.647, 8.984, 8.068], [9.751, 8.196, 2.937], [7.02, 1.47, 3.659], [0.238, 5.723, 4.248], [5.4, 10.455, 6.541]], "Zr": [[5.663, 8.388, 7.285], [0.083, 9.485, 9.43], [7.035, 3.431, 2.801], [9.875, 1.603, 0.786], [7.555, 1.443, 8.254], [4.595, 0.476, 9.327], [2.263, 3.162, 6.256], [7.564, 9.116, 10.09], [1.237, 7.711, 3.068], [1.946, 9.075, 6.805], [6.049, 6.411, 4.811], [2.473, 10.202, 1.129], [4.163, 5.252, 7.982], [6.764, 10.622, 5.077], [7.384, 4.677, 7.515], [9.2, 6.924, 1.383], [6.413, 6.232, 10.474], [1.363, 4.477, 2.587], [1.725, 2.132, 9.187], [4.312, 3.294, 0.311], [5.44, 8.726, 1.79]]}}, "structure_relaxed_by_dft": {"cubic_cell_side_angstrom": 10.644, "positions_angstrom": {"Al": [[9.392, 6.985, 8.834], [3.757, 6.369, 2.195], [8.424, 8.306, 4.258], [1.407, 6.265, 8.388], [9.199, 5.229, 4.574], [8.871, 9.431, 6.651], [7.658, 0.48, 2.248], [5.445, 3.224, 5.589], [3.766, 8.1, 9.827], [9.558, 4.312, 9.9], [10.295, 10.097, 3.643], [10.523, 4.437, 7.225], [3.583, 8.897, 4.312], [1.358, 1.76, 3.556], [10.315, 1.146, 6.401], [3.925, 0.677, 6.245], [4.399, 1.228, 3.249], [1.744, 6.077, 5.203], [7.097, 3.011, 10.553]], "N": [[1.722, 5.202, 6.818], [1.854, 7.92, 5.147], [7.324, 8.673, 5.851], [8.996, 4.884, 6.344], [5.777, 6.075, 6.9], [0.428, 2.635, 7.272], [7.977, 2.122, 1.223], [6.093, 4.374, 4.397], [3.039, 1.292, 7.697], [7.222, 7.646, 1.054], [5.75, 2.01, 9.755], [5.795, 7.82, 9.24], [9.606, 8.038, 10.428], [1.885, 3.32, 4.347], [10.48, 5.463, 8.813], [3.208, 8.327, 2.501], [4.311, 9.668, 0.247], [8.194, 3.301, 9.076], [8.484, 0.623, 6.52]], "O": [[1.9, 8.788, 10.313], [8.909, 8.588, 8.162], [3.009, 6.63, 8.968], [7.459, 9.572, 3.4], [6.597, 2.757, 6.858], [0.761, 7.88, 8.04], [4.427, 6.958, 0.594], [4.995, 2.359, 2.081], [0.266, 0.883, 4.674], [7.848, 6.12, 8.947], [6.507, 10.29, 8.691], [2.649, 5.918, 3.623], [2.914, 10.247, 5.339], [8.849, 4.074, 3.334], [8.074, 6.578, 4.123], [4.93, 10.147, 3.527], [3.162, 4.675, 1.525], [9.768, 9.2, 5.127], [4.644, 7.939, 5.382], [4.535, 1.801, 4.974], [3.195, 1.468, 10.603], [6.239, 4.252, 0.957], [8.792, 5.126, 0.604], [2.738, 0.972, 2.778], [9.004, 0.212, 9.774], [0.587, 2.546, 2.156], [0.877, 0.481, 10.504], [0.325, 10.364, 7.388], [9.429, 0.306, 2.379], [4.137, 3.832, 6.575], [2.871, 3.737, 9.299], [0.099, 3.051, 10.259], [6.794, 10.23, 0.993], [1.057, 9.726, 2.66], [0.622, 6.239, 1.733], [5.336, 6.81, 2.943], [5.398, 4.643, 9.349], [3.647, 9.047, 8.051], [9.75, 8.215, 2.952], [7.029, 1.469, 3.657], [0.247, 5.745, 4.259], [5.405, 10.491, 6.529]], "Zr": [[5.668, 8.393, 7.243], [0.087, 9.466, 9.453], [7.068, 3.415, 2.792], [9.884, 1.584, 0.807], [7.512, 1.455, 8.245], [4.579, 0.434, 9.3], [2.253, 3.152, 6.272], [7.563, 9.124, 10.107], [1.225, 7.71, 3.077], [1.922, 9.122, 6.798], [6.064, 6.379, 4.775], [2.478, 10.184, 1.127], [4.171, 5.265, 7.983], [6.81, 10.639, 5.102], [7.381, 4.694, 7.526], [9.172, 6.913, 1.407], [6.33, 6.233, 10.492], [1.366, 4.47, 2.604], [1.701, 2.134, 9.188], [4.308, 3.265, 0.304], [5.432, 8.745, 1.846]]}}, "run_times": ["melt and quench on the learned potential PET-MAD-S 1.6 (with VASP's single points, to correct its pressure), 6 runs (99 to 101 atoms): 2,784 to 6,536 s each on 4 vCPUs (AMD EPYC, Intel Xeon).", "r²SCAN+rVV10 relaxation in VASP, 6 runs (99 to 101 atoms): 283 to 1,797 s each on 16 vCPUs (AMD EPYC, Intel Xeon).", "r²SCAN response to a field in VASP, 4 runs (99 to 101 atoms): 1,095 to 2,064 s each on 16 vCPUs (AMD EPYC, Intel Xeon).", "r²SCAN+rVV10 force constants in VASP, 4 runs (99 to 101 atoms): 566 to 785 s each on 16 vCPUs (AMD EPYC, Intel Xeon).", "r²SCAN+rVV10 elastic constants in VASP, 6 runs (99 to 101 atoms): 726 to 5,971 s each on 16 vCPUs (AMD EPYC, Intel Xeon).", "HSE06 levels in VASP, 4 runs (99 to 101 atoms): 184 to 281 s each on 16 vCPUs (AMD EPYC).", "r²SCAN optical spectrum in VASP, 4 runs (99 to 101 atoms): 606 to 861 s each on 16 vCPUs (AMD EPYC)."]}